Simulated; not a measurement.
{"formula": "BaRhF5", "space_group": "P2_12_12_1", "property": "band gap", "method": {"name": "HSE06, without phonons or spin–orbit coupling, but for the values that name the coupling", "program": "dft"}, "notes": ["If this gap lies between the filled and the empty d levels of Rh, excitations within that shell can absorb light far below it.", "HSE06's band edges were sought on its k-mesh, at points where the ground state's bands lie at or near their edges, and where its own levels pointed to a narrower gap. So a place that symmetry doesn't fix is usually taken from those bands, and is only rough.", "Coordinates of k are in the reciprocal axes of the conventional cell."], "structure": {"cell": {"a": 4.896, "b": 5.75, "c": 14.093}, "sites": [["Ba", "4a", 0.224, 0.1652, 0.1579], ["Rh", "4a", 0.1703, 0.1502, 0.4161], ["F", "4a", 0.003, 0.3893, 0.5011], ["F", "4a", 0.0197, 0.8918, 0.4906], ["F", "4a", 0.1476, 0.6632, 0.1672], ["F", "4a", 0.1871, 0.0811, 0.8262], ["F", "4a", 0.1964, 0.5934, 0.8333]], "relaxed_in": "r²SCAN", "starting_structure": "a guess, made by putting other elements into another crystal's structure, and relaxing or resizing it with learned potentials"}, "values": {"band_gap_eV": 4.08, "gap_type": "indirect, but nearly direct", "valence_top_at": "near k = (0, 0.3, 0)", "conduction_bottom_at": "Γ", "least_direct_gap_eV": 4.1, "least_direct_gap_at": "Γ", "band_gap_with_spin_orbit_eV": 4.0}, "ground_state": {"method": "r²SCAN", "program": "dft", "energy_above_hull_meV_per_atom": 0, "band_gap_eV": 2.2, "magnetic_order": "none"}, "notes_on_the_results": {"notes": ["The gap with spin–orbit coupling is HSE06's, less the 0.08 eV that the coupling takes from the gap in r²SCAN on this structure."], "on_the_method": {"known_error": "In our tests on 13 compounds of Ru, Rh or Os without moments, to which it gave under 2.3 eV, HSE06's gap was always wider than the measured one, by 0.35 eV on average."}}, "run_times": {"this_property": ["HSE06 single point with band energies (28 atoms, 30 k-points, bands at 7 k-points): 3.1 min on 16 vCPUs (AMD EPYC).", "r²SCAN+SOC single point with band energies (28 atoms, 24 k-points, with a search for the band edges over many further k-points): 2.0 min on 16 vCPUs (AMD EPYC).", "Together these used 82 vCPU-minutes.", "Of these, the runs added for a study of the band edges with spin–orbit coupling (methods run: r²SCAN+SOC) used 32 vCPU-minutes.", "A calculation may also rest on runs that weren't added for it."]}}